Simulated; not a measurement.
{"material": "amorphous Hf₀.₈B₀.₂O₁.₃₈N₀.₃₅ on GaN", "family": "amorphous insulators on GaN and silicon carbide", "design": {"channel": "GaN", "host": "Hf", "guest": "B", "share": 0.2, "nitrogen": 0.2}, "what": "band alignment of amorphous Hf₀.₈B₀.₂O₁.₃₈N₀.₃₅ on GaN(0001)", "method": "The line-up is the mean of 10 stacks in r²SCAN, and the insulator's edges are the median of 6 vibrating cells in dielectric-dependent PBE0. All were quenched with the learned potential PET-MAD. The channel's edges are HSE06's, with spin–orbit coupling. The code is our DFT code, but for the channel's lattice and spin–orbit shift and the permittivity, which are VASP's. The interfaces are abrupt, with no interlayer. A stack has a gap if r²SCAN gives it over 0.3 eV at its one k-point. The others are averaged in, and the barriers are unsound if they are the majority. The optical permittivity is from r²SCAN in VASP.", "check_against_measurements": {"summary": "Barriers for holes were compared with 18 photoemission values from three groups, mostly of simple oxides on GaN. A change of insulator within one group's values was 0.63 eV off, against 1.03 eV for predicting no change, but among the metal oxides alone it was hardly better than predicting no change. Barriers for electrons failed the same check (1.6 eV off, no better than no change), and oxynitrides, the interface's own dipole and the other properties are unchecked.", "properties": {"barrier for holes": {"bar": "missed, with an error in a change of 0.63 eV, where 0.5 was allowed and predicting no change gives 1.03", "least_change_taken_as_resolved": "0.65 eV"}}, "failed": {"barrier for electrons": "an error in a change of 1.63 eV, against a bar of 0.50 and 1.60 for predicting no change"}}, "known_limit": "Against 12 measured cases on GaN and SiC, ten of this method's conduction edges were within about 0.8 eV, as often high as low. MgO's was about 3 eV too low, and that of an oxide of Al and Ti 1.5 eV too high. So a change in the barrier for electrons between insulators was no better than predicting none.", "caveats": ["By our own rule, a cell is partly crystallised if its cations' strongest Bragg peak is over half a perfect crystal's. Glassy ones have 0.15 to 0.4 of it, and some lie between.", "The hybrid's gaps of these glasses can miss those of real films by about 2 eV either way. Silica's is 9.9 eV against a measured 8.9 (Afanas'ev and Stesmans, 2000), and MgO's barriers on GaN are 2.3 eV for holes and 0.1 for electrons, against a measured 1.2 and 2.8 (Supardan and colleagues, 2019)."], "against_photoemission": "This very pair wasn't compared. In the check's HfO₂ on GaN, the barrier for holes is 0.31 eV above the median of 2 series of measurements (whose values span 1.3 eV). Nitrogen moves the valence edge, and this design may miss by another amount.", "percent_of_stacks_with_a_gap": 100.0, "channel_gap_ev": 3.154, "values": {"electron_barrier_ev": 1.559, "hole_barrier_ev": 0.274, "insulator_gap_ev": 4.987, "density_g_cm3": 8.319, "optical_permittivity": 4.376}, "standard_errors_of_sampling": {"electron_barrier_ev": 0.113, "hole_barrier_ev": 0.132, "insulator_gap_ev": 0.119, "density_g_cm3": 0.166, "optical_permittivity": 0.095}, "partly_crystallised_but_counted_with_the_rest": {"stacks": "0 of 10", "cells_of_the_glass": "0 of 6"}, "definitions": "The barrier for holes is the channel's valence edge less the insulator's, and that for electrons is the insulator's conduction edge less the channel's. By our own rule, the glass's valence edge passes over one filled level for every 20 anions, which in oxides usually puts it 0.2 to 0.7 eV under the highest, and with nitrogen can put it further. Its conduction edge passes over up to as many empty levels that are spread over fewer than ten atoms.", "run_times": ["r²SCAN and HSE06 on the channel's crystal in our DFT code (4 atoms): 11 s on 16 vCPUs (Intel Xeon).", "melt, quench and vibrations of the glass with PET-MAD, 6 runs (109 atoms): 2,506 to 2,654 s each on 4 vCPUs (AMD EPYC).", "r²SCAN relaxation of the glass in our DFT code, 6 runs (109 atoms): 386 to 775 s each on 16 vCPUs (Intel Xeon).", "levels of the glass in our DFT code, once with HSE06 and twice with dielectric-dependent PBE0, 6 runs (109 atoms): 674 to 2,979 s each on 16 vCPUs (Intel Xeon).", "melt and quench of the insulator on the channel with PET-MAD, 10 runs (288 atoms): 942 to 2,971 s each on 16 vCPUs (AMD EPYC, Intel Xeon).", "r²SCAN relaxation of the stack in our DFT code, 10 runs (378 atoms): 438 to 1,867 s each on 16 vCPUs (AMD EPYC, Intel Xeon)."]}